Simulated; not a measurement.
{"formula": "BaGe2O5", "space_group": "Cmce", "property": "Seebeck coefficient against doping and temperature", "of": {"carriers": "holes"}, "method": {"name": "Boltzmann equation at a constant relaxation time, on HSE06's bands with spin–orbit coupling, as our own script fitted them to its levels and r²SCAN's", "program": "The DFT code and BoltzTraP2 26.3.1", "known_error": "In our only tests with gaps over 1 eV in r²SCAN, on three oxides and TiCoSb, whose gaps reach 2.2 eV, it fell short of all 14 measured coefficients, typically by a third. Our checks add no k-points between the lines that a note describes, so a value can occasionally be off by several times what they show, above all where many bands cross near an edge, as in a supercell."}, "notes": ["Each mass is that of one parabolic band with as many holes and the same conductivity or Seebeck coefficient.", "While one sign of carrier conducts, the coefficient depends on how the relaxation time changes with energy, and not on its length. The second set of values has scattering in proportion to the density of states, which in doped crystals missed measurements by more, nearly always falling short, and sometimes had the wrong sign.", "Doping only moves the Fermi level in the static crystal's bands, which is crude at 10²¹ per cm³. Phonon drag and polarons are left out, and whether the crystal can be so doped or so heated isn't calculated.", "The remaining notes are on the crystal's structure and ground state.", "The measured crystal that matches it was made under high pressure, and may be only metastable at normal pressure.", "The gap in r²SCAN is typically 20 to 30% too narrow, by our tests."], "caution": "Some of these results are doubtful; see the notes after them.", "structure": {"cell": {"a": 5.546, "b": 9.874, "c": 14.359}, "sites": [["Ba", "8f", 0, 0.1629, 0.0806], ["Ge", "8f", 0, -0.0041, 0.359], ["Ge", "8f", 0, 0.1721, 0.8176], ["O", "8e", 0.25, 0.2536, 0.25], ["O", "8f", 0, -0.0055, 0.2386], ["O", "8f", 0, 0.1676, 0.3989], ["O", "16g", 0.2437, 0.0903, 0.9063]], "relaxed_in": "r²SCAN", "starting_structure": "a measured one from the Crystallography Open Database"}, "values": {"net_doping_per_cm3": [1e+18, 1e+19, 1e+20, 1e+21], "seebeck_coefficient_microvolt_per_K": {"300 K": [665, 467, 270, 85], "600 K": [735, 536, 338, 148], "900 K": [785, 586, 389, 198]}, "seebeck_coefficient_with_scattering_by_density_of_states_microvolt_per_K": {"300 K": [627, 429, 236, 65], "600 K": [702, 503, 306, 115], "900 K": [744, 546, 348, 154]}, "seebeck_coefficient_by_axis_microvolt_per_K": {"a": {"300 K": [665, 467, 270, 84], "600 K": [729, 531, 333, 140], "900 K": [771, 573, 375, 181]}, "b": {"300 K": [686, 488, 291, 105], "600 K": [778, 580, 383, 200], "900 K": [849, 651, 453, 265]}, "c": {"300 K": [585, 386, 188, null], "600 K": [null, null, null, null], "900 K": [null, null, null, null]}}, "conductivity_over_relaxation_time_1e18_per_ohm_m_s": {"300 K": [0.011, 0.11, 1.1, 9.1], "600 K": [0.0088, 0.088, 0.87, 7.6], "900 K": [0.0072, 0.072, 0.71, 6.5]}, "conductivity_over_relaxation_time_by_axis_1e18_per_ohm_m_s": {"a": {"300 K": [0.029, 0.29, 2.8, 24], "600 K": [0.022, 0.22, 2.2, 19], "900 K": [0.018, 0.18, 1.7, 15]}, "b": {"300 K": [0.0036, 0.036, 0.36, 3.5], "600 K": [0.0035, 0.035, 0.35, 3.5], "900 K": [0.0038, 0.038, 0.38, 3.8]}, "c": {"300 K": [0.001, 0.01, 0.088, null], "600 K": [null, null, null, null], "900 K": [null, null, null, null]}}, "fermi_level_below_the_valence_band_top_eV": {"300 K": [-0.14, -0.08, -0.02, 0.08], "600 K": [-0.33, -0.21, -0.09, 0.05], "900 K": [-0.55, -0.37, -0.19, 0.01]}, "conductivity_mass_in_electron_masses": {"300 K": [2.5, 2.5, 2.6, 3.1], "600 K": [3.2, 3.2, 3.3, 3.7], "900 K": [3.9, 3.9, 3.9, 4.3]}, "seebeck_mass_in_electron_masses": {"300 K": [3.8, 3.8, 3.7, 3.0], "600 K": [3.2, 3.2, 3.2, 3.0], "900 K": [3.2, 3.2, 3.2, 3.1]}, "highest_power_factor_over_relaxation_time_1e10_W_per_m_K2_s": {"300 K": 10, "600 K": 17, "900 K": 26}, "doping_at_that_power_factor_per_cm3": {"300 K": 3e+20, "600 K": 7e+20, "900 K": 1e+21}, "seebeck_coefficient_at_that_power_factor_microvolt_per_K": {"300 K": 175, "600 K": 175, "900 K": 198}, "gap_of_these_bands_eV": 3.91}, "ground_state": {"method": "r²SCAN", "program": "dft", "energy_above_hull_meV_per_atom": 29, "magnetic_order": "none"}, "notes_on_the_results": {"notes": ["The bands are r²SCAN's, corrected by a fit to HSE06's own levels at 36 k-points. Near the edges the fit misses a point that is left out of it by about 3 meV, on average.", "The bands have a gap of 3.91 eV, against a gap of 2.77 eV in r²SCAN with spin–orbit coupling.", "The sums count the calculated bands' states within 1.2 eV of the band edges, with BoltzTraP2's limit on the Fermi function's argument (fd._FD_XMAX) set to 60. For the second set, our script finds the mean squared velocity at each energy in bins of 0.005 meV, on up to eight randomly shifted k-meshes.", "BoltzTraP2 interpolated the bands from 161 k-points that symmetry leaves distinct, and misses further points near the edges by about 2 meV. The crystal's lattice planes lie up to 14.4 Å apart, so each k-point near a band edge was put on a line of 12 across the zone, at right angles to those planes. As a check, the sums were repeated with lines of half as many, and with a Fourier series that is smoother from one line to the next, each time with other random shifts. That changes the given tables of Seebeck coefficients and conductivities by 5% or less, with a coefficient's size taken as at least 86 μV/K and at most 500. Any that it changes by over 5%, or doesn't give, is null, as is an axis's coefficient wherever its conductivity is. So is any mass or power factor that rests on one, or itself changes by over 10%, or whose best doping isn't settled. The values along an axis are null wherever it conducts under 2% as well as the best, since the fit's errors of a few meV can exceed the bands' own dispersion along it.", "The values without an axis are for grains of all orientations side by side. It can conduct under 5% as well along c as it does at best, so the coefficient there is of little use.", "The highest power factor is sought among the dopings of 10¹⁷ to 10²¹ per cm³ that give the coefficient the carriers' own sign, and leave the Fermi level within 0.5 eV of the gap. At 900 K it is still rising at one of those limits."]}, "run_times": {"this_property": ["r²SCAN+SOC single point with band energies, 6 runs (32 atoms, 32 k-points): from 29 s (bands at 6 k-points) to 2.0 min (bands at 48 k-points) on 16 vCPUs, summing to 6.3 min.", "Gaussian-process model of a hybrid's correction to the bands, 3 runs: 1 to 2 s each on 4 vCPUs (Intel Xeon), summing to 4 s.", "HSE06+SOC single point with band energies, 5 runs (32 atoms, 12 k-points, bands at 6 k-points, light settings): 2.4 to 2.8 min each on 32 vCPUs (AMD EPYC), summing to 13 min.", "BoltzTraP2, band interpolation and Boltzmann transport, 3 runs (32 atoms, 16 bands): from 15 s to 19 s (both of those: 161 irreducible k-points) on 4 vCPUs (AMD EPYC), summing to 52 s.", "Together these used 8.6 vCPU-hours."]}}